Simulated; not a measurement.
{"formula": "C12H14CuN4O5", "space_group": "C2", "property": "effective masses", "method": {"name": "r²SCAN+rVV10 without spin–orbit coupling or phonons, as the bare bands' conductivity masses, averaged over each edge's carriers at 300 K", "program": "The DFT code and BoltzTraP2 26.3.1", "known_error": "We have no test on magnets or on bands as narrow as its electrons' and holes', whose masses depend strongly on the functional, and whose real carriers often hop as small polarons."}, "notes": ["A carrier's mass is the harmonic mean over directions.", "The distance to the next band is the least at one k-point, among the states within 0.1 eV of the edge.", "The moments are held in their order, which a real crystal may have lost at 300 K. Another order, even of nearly the same energy, can halve or double a heavy mass.", "Values are capped at 50 mₑ. A heavier mass is only rough, and the interpolation's noise can make it far too light.", "The remaining notes are on the crystal's structure and ground state.", "r²SCAN binds monovalent Cu in oxides too weakly against divalent Cu and the metal, by about 0.1 eV for each Cu atom in our test against measurement. So it makes Cu₂O unstable against CuO and Cu, though the real one is stable.", "Without a U, the gap in r²SCAN+rVV10 of a compound with moments on an open d shell can be several times too narrow.", "r²SCAN+rVV10 can choose the wrong magnetic order, or give one to a crystal that really has none."], "caution": "Some of these results are doubtful; see the notes after them.", "structure": {"cell": {"a": 16.596, "b": 6.108, "c": 6.791, "beta": 107.47}, "sites": [["Cu", "2a", 0, 0.0114, 0], ["C", "4c", 0.0052, 0.8362, 0.3897], ["C", "4c", 0.1588, 0.7835, 0.0741], ["C", "4c", 0.1732, 0.1149, 0.2432], ["C", "4c", 0.2029, 0.3912, 0.7129], ["C", "4c", 0.2416, 0.5832, 0.6679], ["C", "4c", 0.2432, 0.7377, 0.156], ["O", "2a", 0, 0.3767, 0], ["O", "4c", 0.0122, 0.012, 0.7129], ["O", "4c", 0.0286, 0.6616, 0.3305], ["N", "4c", 0.1197, 0.3572, 0.6368], ["N", "4c", 0.1228, 0.9699, 0.1138], ["H", "4c", 0.0082, 0.4734, 0.1185], ["H", "4c", 0.0826, 0.4661, 0.5364], ["H", "4c", 0.0916, 0.2222, 0.673], ["H", "4c", 0.1171, 0.6672, 0.972], ["H", "4c", 0.1427, 0.2625, 0.2731], ["H", "4c", 0.2042, 0.7073, 0.5667], ["H", "4c", 0.2319, 0.0846, 0.8814]], "relaxed_in": "r²SCAN+rVV10", "starting_structure": "a measured one from the Crystallography Open Database"}, "values": {"electron_mass_mₑ": "over 50", "electron_masses_by_direction_mₑ": {"at 7° from a": "over 50", "along b": "over 50", "at 7° from the normal to the ab plane": "over 50"}, "electron_density_of_states_mass_mₑ": 21, "effective_density_of_conduction_states_at_300_K_per_cm3": 2.4e+21, "distance_to_the_next_conduction_band_of_its_spin_eV": 1.53, "hole_mass_mₑ": 28, "hole_masses_by_direction_mₑ": {"at 8° from c": 11, "along b": "over 50", "at 8° from the normal to the bc plane": "over 50"}, "hole_density_of_states_mass_mₑ": 15, "effective_density_of_valence_states_at_300_K_per_cm3": 1.5e+21, "distance_to_the_next_valence_band_of_its_spin_eV": 0.0}, "ground_state": {"method": "r²SCAN+rVV10", "program": "dft", "energy_above_hull_meV_per_atom": 169, "magnetic_order": "antiferromagnetic"}, "notes_on_the_results": {"notes": ["Electrons: 870 mₑ at 7° from a, 1200 along b and 2800 at 7° from the normal to the ab plane, with a harmonic mean of 1300. Their density-of-states mass, with all bands and valleys, is 21.0 mₑ. At the edge's own wavevector, the next band of its spin lies 1.55 eV higher. Among the states within 0.1 eV of the edge, that vertical distance falls to about 1.53 eV.", "Holes: 11.2 mₑ at 8° from c, 88 along b and 180 at 8° from the normal to the bc plane, with a harmonic mean of 28.2. Their density-of-states mass, with all bands and valleys, is 15.2 mₑ. At the edge's own wavevector, the next band of its spin lies 0.11 eV lower. Among the states within 0.1 eV of the edge, that vertical distance falls to zero.", "The gap of these bands, 1.82 eV, is well under HSE06's, 3.40, but HSE06 can overstate the gaps of such compounds, so either may be the nearer.", "The magnetic cell is twice as large as the crystal's primitive cell. That folds the bands, so the next band can be the same one, brought from another wavevector."]}, "run_times": {"this_property": ["r²SCAN+rVV10 single point with band energies, 5 runs (72 atoms, 60 k-points, spin-polarised): from 73 s (bands at 12 k-points) to 8.6 min (bands at 320 k-points) on 16 vCPUs (AMD EPYC), summing to 19 min.", "BoltzTraP2, band interpolation and Boltzmann transport (72 atoms, 14 bands, 108 irreducible k-points): 5 s on 4 vCPUs (AMD EPYC).", "Together these used 5.2 vCPU-hours."]}}